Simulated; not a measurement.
{"material": "amorphous Zn₇₇Ga₂₃ oxide", "family": "amorphous oxide semiconductors", "design": {"base": "Zn", "second": "Ga", "second_percent": 23, "third": null, "third_percent": 0, "fourth": null, "fourth_percent": 0}, "nominal_atomic_percent": {"Ga": 10.87, "O": 52.72, "Zn": 36.41}, "method": "One cell of this glass, which learned potentials quenched from the melt and DFT then relaxed. One cell's values scatter about the glass's. Springs kept the hot anions from pairing. So fast a quench leaves more disorder than a real glass has, and the composition may really crystallise or unmix. VASP then calculated the cells in r²SCAN+rVV10 at one k-point, without spin. A cell counts as relaxed if no force is over 0.15 eV/Å. A learned potential proposes how the ions follow a strain or a field, and directions in which it slides are pinned. That can leave one cell's modulus a fifth too high. The moduli are Voigt's averages, an upper bound. Neighbours are counted within 1.32 times the cation's usual distance to its three nearest anions, and their means are over the cations. The mean bond length averages each kind of bond's median. The formation energy is from the elements' crystals and molecules, whose runs had their own cutoff and k-meshes, with no correction. The electrons' responses are plain r²SCAN's. The spectrum is of independent electrons on a finer mesh, with the empty bands raised by HSE06's shift. Tauc's line is fitted where α is 30,000 to 200,000 per cm, and no gap is given where it ends well below the cells' lowest transitions. The index is at 633 nm, from ε∞ in a finite field, with that spectrum's dispersion.", "check_against_measurements": {"summary": "Against measurements on dense films and bulk glasses of oxides and oxynitrides, this method's mean error, and its root-mean-square error in a change, were: density 1% low and 5% (45 cases); Young's modulus 18% low and 21% (29 cases); index 1% high and 3% (34 cases); dielectric constant κ 3% low and 37% (76 cases); Tauc gap 13% low and 23% (31 cases, and 1 with no value). Over amorphous materials of all sorts, they were 1% high and 2% for 50 bond lengths, and 1% high and 13% for 53 coordination numbers. No formation energy or thermal conductivity was compared.", "properties": {"density": {"bar": "met", "least_change_taken_as_resolved": "12%"}, "Young's modulus": {"bar": "missed, with an error in a change of 21% (23% among films), against a bar of 11% and 64% for predicting no change", "least_change_taken_as_resolved": "26%"}, "refractive index": {"bar": "missed, with an error in a change of 4.1% among films, against a bar of 3.5% and 19% for predicting no change", "least_change_taken_as_resolved": "7%"}, "dielectric constant κ": {"bar": "missed, with an error in a change of 37% (45% among films), against a bar of 15% and 90% for predicting no change", "least_change_taken_as_resolved": "57%"}, "mean bond length": {"bar": "missed, with an error in a change of 2.7% among films, against a bar of 2% and 22% for predicting no change", "least_change_taken_as_resolved": "4%"}, "mean coordination number": {"bar": "missed, with an error in a change of 13% (15% among films), against a bar of 10% and 69% for predicting no change", "least_change_taken_as_resolved": "17%"}}}, "atoms_in_the_cell": {"Ga": 10, "O": 51, "Zn": 36}, "density_g_per_cm3": 5.5, "youngs_modulus_gpa": 97.106, "mean_coordination": 4.304, "mean_bond_length_angstrom": 1.97, "formation_energy_ev_per_atom": -1.685, "bulk_modulus_gpa": 107.471, "shear_modulus_gpa": 35.981, "failures": [], "structure_from_the_learned_potential": {"cubic_cell_side_angstrom": 10.565, "positions_angstrom": {"Ga": [[7.135, 8.2, 7.724], [6.278, 9.329, 0.258], [5.024, 4.571, 1.837], [1.914, 3.082, 1.324], [0.052, 1.638, 6.416], [7.262, 6.357, 10.353], [1.482, 10.329, 1.313], [0.153, 5.012, 3.066], [9.141, 9.241, 10.106], [3.881, 4.68, 6.614]], "O": [[0.025, 0.494, 2.309], [3.171, 10.388, 7.342], [7.773, 10.058, 1.198], [7.897, 2.467, 1.541], [1.47, 0.951, 5.333], [5.196, 3.253, 0.509], [5.11, 0.134, 10.384], [7.447, 9.455, 9.07], [2.572, 1.352, 1.465], [1.097, 2.262, 7.825], [10.218, 8.41, 8.572], [5.086, 1.044, 2.963], [0.268, 2.744, 0.188], [2.131, 5.056, 6.935], [4.813, 5.1, 8.199], [9.433, 0.535, 9.788], [6.679, 6.953, 4.365], [1.921, 10.45, 9.953], [2.83, 7.411, 9.954], [2.478, 4.161, 10.379], [0.215, 8.928, 0.647], [4.308, 5.749, 5.171], [4.177, 6.251, 2.16], [7.996, 4.623, 9.975], [4.205, 2.958, 5.844], [5.29, 8.798, 1.894], [8.529, 7.577, 0.279], [5.331, 8.051, 7.279], [4.072, 9.186, 4.952], [0.237, 5.661, 1.302], [0.8, 3.354, 2.793], [9.399, 0.389, 6.919], [9.673, 6.069, 6.181], [5.763, 7.54, 10.189], [9.734, 8.051, 3.359], [5.994, 3.886, 3.355], [10.033, 2.829, 5.218], [8.226, 0.459, 3.888], [3.418, 3.744, 2.61], [1.364, 6.13, 3.958], [8.981, 5.11, 3.633], [7.126, 4.114, 6.218], [7.638, 6.536, 8.353], [8.168, 8.609, 6.219], [6.701, 5.617, 1.483], [7.107, 2.503, 8.564], [2.421, 9.059, 2.405], [0.242, 5.454, 9.131], [4.031, 2.186, 8.376], [0.985, 8.336, 5.69], [6.402, 0.502, 6.759]], "Zn": [[1.345, 8.633, 9.501], [4.51, 2.64, 3.927], [7.21, 4.548, 8.069], [9.075, 9.76, 2.743], [1.131, 8.162, 3.663], [8.623, 7.174, 4.8], [4.907, 9.94, 6.67], [2.292, 9.739, 5.718], [9.476, 1.494, 0.985], [9.608, 6.542, 8.117], [5.703, 2.277, 7.186], [7.946, 0.752, 8.383], [10.063, 9.09, 6.744], [9.924, 7.362, 1.536], [0.344, 1.758, 3.768], [1.668, 5.937, 10.477], [7.774, 4.17, 2.478], [1.373, 4.076, 8.431], [6.065, 7.153, 2.545], [3.114, 5.44, 3.599], [5.061, 7.563, 5.343], [2.848, 1.756, 6.795], [3.696, 7.849, 1.125], [3.667, 0.387, 9.165], [4.226, 9.861, 3.163], [6.236, 5.079, 4.852], [1.035, 6.294, 5.949], [9.842, 4.399, 10.489], [4.503, 6.99, 8.801], [6.99, 0.975, 2.541], [0.634, 1.266, 9.424], [7.026, 2.9, 10.423], [4.48, 1.434, 1.107], [7.825, 10.544, 5.604], [8.94, 4.317, 5.542], [4.154, 3.725, 9.49]]}}, "structure_relaxed_by_dft": {"cubic_cell_side_angstrom": 10.53, "positions_angstrom": {"Ga": [[7.093, 8.174, 7.675], [6.292, 9.311, 0.255], [5.002, 4.562, 1.823], [1.904, 3.061, 1.337], [0.054, 1.636, 6.402], [7.232, 6.345, 10.317], [1.492, 10.266, 1.302], [0.134, 4.969, 3.098], [9.158, 9.186, 10.024], [3.87, 4.663, 6.596]], "O": [[0.027, 0.448, 2.283], [3.152, 10.356, 7.325], [7.743, 10.079, 1.227], [7.898, 2.48, 1.536], [1.446, 0.938, 5.303], [5.198, 3.236, 0.505], [5.118, 0.149, 10.345], [7.43, 9.419, 9.033], [2.578, 1.328, 1.474], [1.107, 2.264, 7.802], [10.199, 8.367, 8.514], [5.083, 1.043, 2.972], [0.276, 2.72, 0.192], [2.135, 5.064, 6.975], [4.853, 5.082, 8.164], [9.424, 0.516, 9.743], [6.645, 6.931, 4.366], [1.944, 10.407, 9.913], [2.83, 7.374, 9.901], [2.477, 4.15, 10.345], [0.246, 8.854, 0.616], [4.274, 5.738, 5.148], [4.151, 6.242, 2.147], [7.961, 4.61, 9.949], [4.161, 2.949, 5.803], [5.303, 8.785, 1.891], [8.475, 7.586, 0.306], [5.282, 8.032, 7.243], [4.04, 9.169, 4.928], [0.227, 5.623, 1.327], [0.763, 3.307, 2.801], [9.367, 0.376, 6.9], [9.631, 6.022, 6.176], [5.728, 7.526, 10.151], [9.703, 8.023, 3.362], [5.963, 3.862, 3.336], [9.975, 2.835, 5.216], [8.291, 0.538, 3.879], [3.384, 3.735, 2.586], [1.345, 6.099, 3.973], [8.915, 5.114, 3.651], [7.023, 4.058, 6.21], [7.604, 6.517, 8.321], [8.126, 8.579, 6.169], [6.675, 5.614, 1.482], [7.116, 2.493, 8.523], [2.434, 9.001, 2.394], [0.228, 5.433, 9.133], [4.054, 2.194, 8.327], [0.981, 8.289, 5.674], [6.38, 0.521, 6.696]], "Zn": [[1.376, 8.602, 9.417], [4.462, 2.629, 3.901], [7.12, 4.554, 8.061], [9.028, 9.711, 2.732], [1.147, 8.123, 3.65], [8.595, 7.115, 4.773], [4.887, 9.931, 6.621], [2.269, 9.705, 5.712], [9.436, 1.452, 0.976], [9.574, 6.496, 8.092], [5.731, 2.317, 7.101], [7.927, 0.744, 8.343], [10.017, 9.051, 6.689], [9.89, 7.33, 1.541], [0.238, 1.713, 3.752], [1.653, 5.929, 10.472], [7.74, 4.171, 2.464], [1.382, 4.057, 8.459], [6.05, 7.141, 2.547], [3.089, 5.427, 3.578], [5.016, 7.546, 5.313], [2.841, 1.757, 6.767], [3.725, 7.836, 1.088], [3.687, 0.401, 9.124], [4.206, 9.836, 3.139], [6.192, 5.062, 4.825], [1.036, 6.267, 5.963], [9.793, 4.366, 10.483], [4.47, 6.977, 8.757], [6.982, 1.002, 2.556], [0.659, 1.259, 9.395], [7.021, 2.867, 10.378], [4.48, 1.434, 1.107], [7.815, 10.522, 5.561], [8.853, 4.289, 5.557], [4.156, 3.718, 9.458]]}}, "run_times": ["melt and quench on the learned potential PET-MAD-S 1.6 (with VASP's single points, to correct its pressure), 4 runs (95 to 104 atoms): 3,767 to 4,797 s each on 16 vCPUs (AMD EPYC).", "r²SCAN+rVV10 relaxation in VASP, 6 runs (95 to 104 atoms): 701 to 2,367 s each on 16 vCPUs (AMD EPYC, Intel Xeon).", "r²SCAN response to a field in VASP, 4 runs (95 to 104 atoms): 1,989 to 3,618 s each on 16 vCPUs (AMD EPYC, Intel Xeon).", "r²SCAN+rVV10 force constants in VASP, 4 runs (95 to 104 atoms): 1,261 to 2,044 s each on 16 vCPUs (AMD EPYC, Intel Xeon).", "r²SCAN+rVV10 elastic constants in VASP, 6 runs (95 to 104 atoms): 1,855 to 3,720 s each on 16 vCPUs (AMD EPYC).", "HSE06 levels in VASP, 4 runs (95 to 104 atoms): 254 to 369 s each on 16 vCPUs (AMD EPYC, Intel Xeon).", "r²SCAN optical spectrum in VASP, 4 runs (95 to 104 atoms): 1,321 to 3,369 s each on 16 vCPUs (AMD EPYC, Intel Xeon).", "melt and quench on the learned potential PET-MAD-S 1.6, 2 runs (97 to 104 atoms): 2,718 to 3,902 s each on 16 vCPUs (AMD EPYC).", "r²SCAN response to a field in VASP (again, by damped steps, as the Born charges had missed their sum rule), 2 runs (104 atoms): 3,393 to 5,498 s each on 16 vCPUs (AMD EPYC)."]}